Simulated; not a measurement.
{"formula": "Ba2OS", "space_group": "Cmc2_1", "property": "relaxed structure and formation energy", "method": {"name": "r²SCAN+rVV10", "program": "dft"}, "notes": ["A learned potential took the relaxation's first steps, and DFT finished it. No distortion of lower symmetry was looked for, except any that an order of spins or orbitals brings, so the crystal may be unstable against one.", "The hull is built from a list of measured and predicted phases of these elements, in the same method. Most of those were relaxed by a learned potential and then loosely by DFT, which in a few left the potential's cell as it was.", "A label such as Ba1 counts that element's sites, in the structure's order.", "The formation energy is relative to bcc Ba, O₂ molecules and orthorhombic S₈.", "The gap in r²SCAN+rVV10 is typically 20 to 30% too narrow, by our tests."], "structure": {"cell": {"a": 4.356, "b": 16.858, "c": 6.476}, "sites": [["Ba", "4a", 0, 0.064, 0], ["Ba", "4a", 0, 0.3286, 0.0591], ["O", "4a", 0, 0.0791, 0.6163], ["S", "4a", 0, 0.3151, 0.572]], "relaxed_in": "r²SCAN+rVV10", "before_relaxation": {"source": "a calculated one from the Open Quantum Materials Database", "space_group": "Cmc2_1", "cell": {"a": 4.4, "b": 16.889, "c": 6.596}, "sites": [["Ba", "4a", 0, 0.0649, 0], ["Ba", "4a", 0, 0.3282, 0.0595], ["O", "4a", 0, 0.0797, 0.6184], ["S", "4a", 0, 0.3162, 0.5784]]}}, "values": {"formation_energy_eV_per_atom": -2.511, "energy_above_hull_meV_per_atom": 129, "cohesive_energy_eV_per_atom": 5.11, "band_gap_eV": 2.44, "gap_is_direct": false, "least_direct_gap_eV": 2.57, "density_g_per_cm3": 4.51, "volume_Å3_per_atom": 29.72, "magnetic_order": "none", "dimensions_of_bonding": 3, "is_polar": true, "nearest_neighbours_Å": {"Ba–O": 2.5, "Ba–S": 3.02}, "neighbours": {"Ba1": "2 O at 2.50 and 2.53 Å (113° apart) and 2 S at 3.02 Å [BaO₂S₂, with angles of 92, 95, 113 and 127°]", "Ba2": "2 O at 2.70 Å (107° apart) and 4 S (1 at 3.16, 2 at 3.26 and 1 at 3.33 Å) [BaO₂S₄ octahedron, angles 83 to 107°]", "O": "4 Ba (1 at 2.50, 1 at 2.53 and 2 at 2.70 Å)", "S": "6 Ba at 3.02 to 3.33 Å"}, "shortest_distances_of_other_pairs_Å": {"Ba–Ba": 3.89}, "lowest_mixture_of_other_formulas": [{"formula": "BaO", "space_group": "Fm-3m", "share_of_atoms": 0.5, "formation_energy_eV_per_atom": -2.831, "structure_is_from": "the Materials Project"}, {"formula": "BaS", "space_group": "Fm-3m", "share_of_atoms": 0.5, "formation_energy_eV_per_atom": -2.448, "structure_is_from": "the Materials Project"}], "energy_above_that_mixture_meV_per_atom": 129}, "notes_on_the_results": {"notes": ["Through its 2 O and 2 S, Ba1 shares edges with 3 Ba, and corners with 10 Ba (Ba–O/S–Ba 92 to 169°). Through its 2 O and 4 S, Ba2 shares edges with 9 Ba, and corners with 8 Ba (Ba–O/S–Ba 96 to 172°).", "Another structure of this formula, one built by analogy with a form of Ba₂OTe, in space group P4/nmm, lies 32 meV per atom below the crystal. That structure has a formation energy of −2.543 eV per atom and 27.8 Å³ per atom, and is listed with 8 atoms in its primitive cell. On its own mesh of k-points, that structure's gap is 2.5 eV in r²SCAN+rVV10.", "No moments survive from a start with parallel spins.", "The band gap is indirect, from the zone-boundary point k = (0.5, 0.5, 0) to Γ. The least direct gap lies at Γ. Here k is in the reciprocal axes of the conventional cell."], "on_the_method": {"known_error": "On compounds with a large volume per atom in our tests, it missed measured formation enthalpies by 0.06 eV per atom and volumes by 1.7% on average. Its competing phases and elements may have used any of our builds. Put on one zero, their energies agreed within 0.13 meV per atom in nine of ten, but about one magnetic run in fifty ended in another state."}}, "run_times": {"relaxation_and_ground_state": ["The learned potential PET-MAD, first guess at the structure, which DFT may not use (8 atoms): 14 s on 4 vCPUs (AMD EPYC).", "r²SCAN+rVV10 single point, 2 runs (8 atoms): 14 s (48 k-points, spin-polarised) and 14 s (162 k-points) on 4 vCPUs (AMD EPYC).", "r²SCAN+rVV10 relaxation (8 atoms, 48 k-points, 5 steps): 15 s on 4 vCPUs (AMD EPYC).", "r²SCAN+rVV10 single point with band energies, 2 runs (8 atoms, 48 k-points): 10 s (bands at 9 k-points) and 18 s (bands at 67 k-points) on 4 vCPUs (AMD EPYC).", "Together these used 5.7 vCPU-minutes."]}}